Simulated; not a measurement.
{"formula": "KTl2CuCl5", "space_group": "Ibam", "property": "effective masses", "method": {"name": "r²SCAN+rVV10 without spin–orbit coupling or phonons, as the bare bands' conductivity masses, averaged over each edge's carriers at 300 K", "program": "The DFT code and BoltzTraP2 26.3.1"}, "notes": ["A carrier's mass is the harmonic mean over directions.", "The distance to the next band is the least at one k-point, among the states within 0.1 eV of the edge.", "Spin–orbit coupling on its heavy atoms can change the masses markedly.", "The moments are held in their order, which a real crystal may have lost at 300 K. Another order, even of nearly the same energy, can halve or double a heavy mass.", "Coordinates of k are in the reciprocal axes of the conventional cell.", "The remaining notes are on the crystal's structure and ground state.", "r²SCAN binds monovalent Cu in halides too weakly against divalent Cu and the metal, by 0.3 to 0.5 eV for each Cu atom in our tests against measurement. So it makes the real CuCl, CuBr and CuI unstable, and halides with less Cu too stable.", "Without a U, the gap in r²SCAN+rVV10 of a compound with moments on an open d shell can be several times too narrow.", "r²SCAN+rVV10 can choose the wrong magnetic order, or give one to a crystal that really has none."], "caution": "Some of these results are doubtful; see the notes after them.", "structure": {"cell": {"a": 7.973, "b": 8.267, "c": 14.566}, "sites": [["K", "4a", 0, 0, 0.25], ["Tl", "8j", 0.158, 0.3387, 0], ["Cu", "4b", 0.5, 0, 0.25], ["Cl", "4c", 0, 0, 0], ["Cl", "16k", 0.1339, 0.3329, 0.3467]], "relaxed_in": "r²SCAN+rVV10", "starting_structure": "a calculated one from the Alexandria database"}, "values": {"electron_mass_mₑ": 5.8, "electron_masses_by_direction_mₑ": {"along c": 4.4, "along b": 6.5, "along a": 7.5}, "electron_density_of_states_mass_mₑ": 8.5, "effective_density_of_conduction_states_at_300_K_per_cm3": 6.2e+20, "conduction_bottom_at": "near k = (0.01, 0.35, 0.02)", "distance_to_the_next_conduction_band_of_its_spin_eV": 3.43, "hole_mass_mₑ": 1.2, "hole_masses_by_direction_mₑ": {"along b": 0.82, "along a": 0.86, "along c": 29}, "hole_density_of_states_mass_mₑ": 2.1, "effective_density_of_valence_states_at_300_K_per_cm3": 7.5e+19, "valence_top_at": "Γ", "distance_to_the_next_valence_band_of_its_spin_eV": 0.05}, "ground_state": {"method": "r²SCAN+rVV10", "program": "dft", "energy_above_hull_meV_per_atom": 27, "magnetic_order": "antiferromagnetic"}, "notes_on_the_results": {"notes": ["The gap of these bands, 0.18 eV, is well under HSE06's, 1.09, but HSE06 can overstate the gaps of such compounds, so either may be the nearer.", "The remaining notes are on the crystal's structure and ground state.", "The crystal's relaxation began in space group I4/mcm with 18 atoms in the primitive cell, and didn't keep that symmetry.", "Against the structure on which the magnetic orders were first compared, the lowest one's relaxation strains the crystal by up to 2.2% and shifts atoms by up to 0.20 Å."], "on_the_method": {"known_error": "We have no test on magnets or on bands as narrow as its electrons', whose masses depend strongly on the functional, and whose real carriers often hop as small polarons."}}, "run_times": {"this_property": ["r²SCAN+rVV10 single point with band energies, 6 runs (18 atoms, 100 k-points, spin-polarised): from 52 s (bands at 2 k-points) to 4.7 min (bands at 272 k-points) on 16 vCPUs, summing to 16 min.", "BoltzTraP2, band interpolation and Boltzmann transport (18 atoms, 8 bands, 606 irreducible k-points): 12 s on 4 vCPUs (AMD EPYC).", "Together these used 4.3 vCPU-hours."]}}